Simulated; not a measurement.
{"formula": "Bi4Ge3O12", "space_group": "I-43d", "property": "the electronic and static permittivities, Born charges and optical vibrations at Γ", "method": {"name": "the dielectric response, starting from the crystal as relaxed in r²SCAN+rVV10", "program": "our DFT code", "run_in": "r²SCAN+rVV10", "as_run": ["Our DFT code calculated the response to a field by perturbation theory in r²SCAN, and the vibrations at Γ from displacements in r²SCAN+rVV10, for the relaxed crystal."], "by_quantity": ["birefringence: r²SCAN, of the electrons alone, at long wavelengths; in size", "electronic permittivity: r²SCAN", "refractive index: r²SCAN, of the electrons alone, at long wavelengths"], "in_general": "Perturbation theory gives the electronic permittivity and, except in most magnets, the Born charges. Where it can't take the ground state's functional, another stands in. Harmonic vibrations give the ions' part. Against measurements, r²SCAN's electronic permittivity was typically 5% off (HSE06's 2%), at worst 31% high or 66% low, and the top frequency 3%. Across 120 crystals, r²SCAN's static permittivity was typically 4% off below 20, and 21% above. Our DFT code gives the electrons' response and force constants. A repeat uses VASP. Our own scripts take slopes where runs give only forces or Berry phases, impose symmetry and sum rules, find the modes, and apply Gonze and Lee's formulas."}, "notes": ["Our DFT code calculated the response to a field by perturbation theory in r²SCAN, and the vibrations at Γ from displacements in r²SCAN+rVV10, for the relaxed crystal."], "structure": {"cell": {"a": 10.467}, "sites": [["Bi", "16c", 0.0844, 0.0844, 0.0844], ["Ge", "12a", 0.375, 0, 0.25], ["O", "48e", 0.0382, 0.1245, 0.6793]], "relaxed_in": "r²SCAN+rVV10", "starting_structure": "a measured one from the Crystallography Open Database"}, "values": {"electronic_permittivity": "4.26 (in r²SCAN)", "static_permittivity": 15.7, "refractive_index": "2.063 (in r²SCAN)", "birefringence": "0 (in r²SCAN)", "lowest_optical_vibration_at_Γ_in_cm⁻¹": 51, "highest_vibration_at_Γ_without_the_longitudinal_shift_in_cm⁻¹": 817, "highest_vibration_at_Γ_with_the_longitudinal_shift_in_cm⁻¹": 817}, "notes_on_the_results": {"notes": ["Electronic permittivity ε∞, with the ions held: 4.26. Well below the gap and above the vibrations, the mean gives a refractive index of 2.063.", "Born charges in e, as means over directions: Bi +4.32 (principal values +3.59, +4.68 and +4.68), Ge +3.70, O −2.36 (principal values −3.46, −2.48 and −1.15).", "Static permittivity, with the ions free and the cell held: 15.7. Of the 11.4 that the ions add to the mean, 4.59 comes from the vibration at 153 cm⁻¹ (kinetic energy 43% O, 31% Ge and 26% Bi), 1.82 from that at 180 cm⁻¹ (63% O and 31% Ge) and 1.80 from that at 359 cm⁻¹ (70% O and 28% Ge). The lowest vibration that adds 0.1 or more is at 66 cm⁻¹ (87% Bi), and adds 1.04. The polar vibrations' mean frequency, weighted by what each adds and taken over inverse squares, is 147 cm⁻¹.", "Optical vibrations at Γ, without the longitudinal shift, run from 51 to 817 cm⁻¹, and number 111. The lowest one's kinetic energy is 78% Bi and 17% O, and the highest one's 100% O. With the field that a long polar wave brings, the polar vibrations reach 815 cm⁻¹ at most, so the highest frequency is still the 817 of one that isn't polar."]}, "run_times": {"this_calculation": ["Our DFT code, r²SCAN+rVV10 finite-difference Γ-point phonons with their ground state (38 atoms, 3×3×3 k-mesh): 6.1 min on 16 vCPUs (AMD EPYC).", "Our DFT code, r²SCAN DFPT permittivity and Born charges with their ground state (38 atoms, 3×3×3 k-mesh): 1.8 min on 16 vCPUs (AMD EPYC).", "Together these used 2.1 vCPU-hours."]}}